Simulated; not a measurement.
{"formula": "FeC4O4·2H2O", "space_group": "R-3", "property": "phonon spectrum", "method": {"name": "harmonic phonons by finite displacements in r²SCAN+U+rVV10", "program": "The DFT code for the forces and phonopy 4.13 for the interpolation, with our own scripts for the force constants and sums", "known_error": "In our tests of r²SCAN on magnetic insulators, mostly with a U, the highest optical frequency at Γ, without any longitudinal shift, was typically 1% from the measured one and at worst 35% (17 crystals), and the entropy, which lacks the spins' part, up to 22% too low (4)."}, "notes": ["The force constants are from frozen waves at 8 distinct wavevectors, on a superlattice that is at least 16 Å across.", "Its magnetic state has less symmetry than its space group, as has any distortion that comes with it, which can split modes, and where it makes two kinds of one named point, the softer is listed.", "The LO–TO splitting is from Born charges and ε∞ found by perturbation theory with PBEsol+U, on the crystal as relaxed in PBEsol+U, with a U of 3.5 eV on Fe, so the longitudinal modes and the highest frequency are less sure than the rest.", "The optical frequencies at Γ are without the shift of the longitudinal modes.", "The sums over the modes are given whether or not the crystal survives to each temperature, and leave out anharmonicity, thermal expansion and the spins' part.", "The forces are those of its calculated ferrimagnetic order at 0 K.", "An instability between the calculated wavevectors could be missed, as could a weak one to a uniform strain.", "The Debye temperature is that of a Debye spectrum with the same mean frequency, and can lie far from the usual one, which rests on the sound waves.", "The dispersion's lines are in the reciprocal axes of the conventional cell, and run from Γ up to the wave that doubles the primitive cell. A point with * is interpolated, which is least sure for the lowest branches, and can make a real mode imaginary. At ζ = 0 the longitudinal modes have their shift for that direction. The moments make some equivalent directions unlike. Each line is only one of those, and its indices don't say which. Only the lowest and the highest modes are listed, and … stands for the rest.", "Wavevectors q are in the reciprocal axes of the conventional cell.", "The remaining notes are on the crystal's structure and ground state.", "In our tests on oxides, the gap in r²SCAN with a U missed measured ones by 0.5 eV on average, and was about as often too wide as too narrow.", "r²SCAN+U+rVV10 can choose the wrong magnetic order, or give one to a crystal that really has none."], "caution": "The crystal's structure or ground state is in some doubt; see the notes after the results.", "structure": {"cell": {"a": 11.507, "c": 14.278}, "sites": [["Fe", "9d", 0.5, 0, 0.5], ["H", "18f", 0.0239, 0.2267, 0.039], ["H", "18f", 0.0626, 0.1718, 0.1297], ["C", "18f", 0.0296, 0.4324, 0.9791], ["C", "18f", 0.0571, 0.5647, 0.9468], ["O", "18f", 0.0125, 0.8336, 0.9067], ["O", "18f", 0.0168, 0.6184, 0.3785], ["O", "18f", 0.0251, 0.8187, 0.2156]], "relaxed_in": "r²SCAN+U+rVV10 (U = 2.5 eV on Fe)", "starting_structure": "a measured one from the Crystallography Open Database"}, "values": {"has_imaginary_modes": false, "highest_frequency_cm-1": 3428, "optical_frequencies_at_gamma_cm-1": [43, 43, 65, 65, 65, 69, 84, 92, 92, 126, 133, 133, 134, 134, 134, 148, 148, 153, 160, 160, 164, 180, 180, 184, 184, 194, 200, 205, 206, 206, 223, 225, 230, 230, 243, 246, 246, 246, 246, 262, 262, 266, 356, 370, 370, 391, 398, 398, 400, 400, 405, 405, 411, 413, 455, 457, 457, 614, 614, 629, 629, 637, 637, 638, 640, 651, 651, 656, 658, 658, 665, 687, 717, 717, 738, 742, 747, 747, 750, 750, 790, 790, 791, 812, 827, 827, 838, 846, 847, 859, 877, 882, 882, 1113, 1114, 1114, 1115, 1116, 1116, 1116, 1117, 1117, 1533, 1536, 1536, 1552, 1552, 1555, 1604, 1623, 1623, 1630, 1633, 1633, 1652, 1652, 1668, 1818, 1818, 1824, 3342, 3343, 3343, 3344, 3349, 3350, 3364, 3364, 3365, 3366, 3398, 3398], "highest_longitudinal_frequency_at_gamma_cm-1": 3428, "frequencies_at_zone_boundary_cm-1": {"q = (1/2, 0, 1/2)": [33, 36, 37, 43, 50, 64, 74, 76, 99, 105, 107, 112, 115, 130, 131, 133, 135, 139, 141, 148, 160, 164, 165, 170, 171, 179, 180, 191, 193, 196, 201, 202, 203, 216, 223, 230, 236, 237, 240, 247, 253, 256, 262, 265, 265, 341, 363, 366, 378, 378, 396, 398, 401, 407, 407, 422, 434, 454, 455, 467, 616, 618, 622, 624, 634, 638, 640, 647, 649, 650, 658, 660, 663, 682, 684, 713, 720, 724, 730, 744, 752, 760, 778, 790, 791, 791, 812, 829, 833, 837, 846, 849, 852, 880, 885, 886, 1112, 1113, 1114, 1115, 1116, 1116, 1117, 1117, 1118, 1537, 1541, 1542, 1543, 1545, 1611, 1620, 1622, 1625, 1630, 1633, 1636, 1651, 1651, 1668, 1818, 1820, 1822, 3343, 3344, 3344, 3345, 3346, 3348, 3364, 3365, 3376, 3385, 3390, 3403], "q = (0, 1/2, 1)": [39, 45, 52, 55, 73, 80, 82, 96, 98, 114, 114, 120, 121, 129, 130, 134, 135, 143, 150, 150, 155, 158, 159, 167, 175, 179, 189, 190, 193, 194, 198, 201, 207, 216, 221, 222, 235, 237, 242, 246, 250, 253, 260, 264, 275, 341, 346, 358, 369, 375, 378, 387, 403, 410, 427, 430, 435, 441, 452, 478, 616, 617, 618, 625, 635, 640, 641, 646, 649, 650, 660, 662, 665, 679, 683, 710, 717, 723, 727, 749, 758, 761, 776, 790, 791, 791, 814, 830, 834, 834, 848, 848, 849, 877, 890, 891, 1112, 1113, 1113, 1116, 1116, 1116, 1117, 1118, 1119, 1515, 1538, 1544, 1560, 1563, 1600, 1618, 1623, 1628, 1633, 1633, 1637, 1650, 1652, 1668, 1819, 1820, 1820, 3342, 3343, 3343, 3344, 3349, 3354, 3364, 3370, 3371, 3380, 3385, 3401], "q = (0, 0, 3/2)": [42, 42, 82, 82, 88, 94, 94, 102, 112, 112, 119, 119, 127, 128, 128, 129, 136, 136, 147, 147, 151, 154, 175, 175, 179, 180, 180, 196, 201, 201, 201, 201, 204, 215, 215, 220, 230, 230, 233, 240, 240, 262, 269, 269, 275, 334, 334, 342, 368, 368, 370, 393, 393, 402, 437, 440, 440, 445, 445, 479, 614, 614, 623, 623, 638, 640, 640, 644, 650, 651, 662, 664, 666, 666, 686, 711, 711, 741, 741, 742, 744, 770, 770, 790, 791, 791, 824, 828, 829, 834, 848, 848, 849, 881, 881, 903, 1112, 1112, 1112, 1116, 1116, 1116, 1118, 1118, 1118, 1511, 1511, 1520, 1593, 1596, 1597, 1613, 1613, 1628, 1633, 1633, 1637, 1651, 1652, 1667, 1819, 1820, 1820, 3338, 3343, 3343, 3348, 3348, 3353, 3368, 3368, 3376, 3379, 3379, 3398]}, "dispersion_cm-1": {"(ζ, 0, 0)": {"ζ = 0": [0, 0, 0, 43, 43, 65, 65, 65, 69, 84, 92, 92, 126, 133, 134, 134, 134, 135, "…", 3365, 3366, 3389, 3398, 3398], "ζ = 3/4*": [40, 43, 69, 72, 78, 80, 87, 94, 98, 103, 112, 114, 120, 125, 129, "…", 3369, 3373, 3379, 3384, 3405], "ζ = 3/2": [39, 45, 52, 55, 73, 80, 82, 96, 98, 114, 115, 120, 121, 129, 130, "…", 3370, 3371, 3381, 3385, 3401]}, "(ζ, ζ, 0)": {"ζ = 0": [0, 0, 0, 43, 43, 65, 65, 65, 69, 84, 92, 92, 126, 133, 134, 134, 134, 135, "…", 3365, 3366, 3390, 3398, 3398], "ζ = 1/3*": [39, 41, 46, 53, 70, 74, 76, 92, 104, 106, 110, 111, 119, 125, 128, "…", 3368, 3373, 3382, 3388, 3400], "ζ = 1/2": [39, 45, 52, 55, 73, 80, 82, 96, 98, 114, 114, 120, 121, 129, 130, "…", 3370, 3371, 3380, 3385, 3401]}, "(0, 0, ζ)": {"ζ = 0": [0, 0, 0, 43, 43, 65, 65, 65, 69, 84, 92, 92, 126, 133, 133, 134, 134, 135, 148, 148, 153, "…", 3364, 3365, 3398, 3398, 3428], "ζ = 3/4*": [38, 38, 67, 68, 70, 75, 92, 92, 98, 100, 103, 103, 126, 126, 126, "…", 3372, 3372, 3384, 3384, 3416], "ζ = 3/2": [42, 42, 82, 82, 88, 94, 94, 102, 112, 112, 119, 119, 127, 128, 128, 129, 136, 136, "…", 3368, 3368, 3376, 3379, 3379, 3398]}}, "density_of_states": {"bin_width_cm-1": 200, "percent_of_modes": [23, 16, 6, 19, 7, 7, 0, 4, 7, 2, 0, 0, 0, 0, 0, 0, 8, 0]}, "mean_frequency_cm-1": 887, "mean_frequency_by_element_cm-1": {"Fe": 201, "H": 1676, "C": 910, "O": 460}, "debye_temperature_of_the_mean_frequency_K": 1701, "widest_gap_cm-1": 1514, "branch_groups": [{"branches": 45, "range_cm-1": [0, 294], "kinetic_energy_percent": {"O": 63, "Fe": 18, "C": 16}}, {"branches": 15, "range_cm-1": [334, 479], "kinetic_energy_percent": {"O": 84}}, {"branches": 15, "range_cm-1": [614, 688], "kinetic_energy_percent": {"H": 40, "C": 39, "O": 21}}, {"branches": 8, "range_cm-1": [709, 778], "kinetic_energy_percent": {"H": 57, "O": 33, "C": 10}}, {"branches": 3, "range_cm-1": [790, 791], "kinetic_energy_percent": {"C": 94}}, {"branches": 10, "range_cm-1": [812, 903], "kinetic_energy_percent": {"H": 63, "C": 26, "O": 11}}, {"branches": 9, "range_cm-1": [1112, 1119], "kinetic_energy_percent": {"C": 79, "O": 21}}, {"branches": 12, "range_cm-1": [1511, 1640], "kinetic_energy_percent": {"C": 54, "H": 25, "O": 21}}, {"branches": 2, "range_cm-1": [1650, 1652], "kinetic_energy_percent": {"H": 86}}, {"branches": 1, "range_cm-1": [1667, 1668], "kinetic_energy_percent": {"H": 90}}, {"branches": 3, "range_cm-1": [1818, 1824], "kinetic_energy_percent": {"C": 77, "O": 23}}, {"branches": 6, "range_cm-1": [3338, 3355], "kinetic_energy_percent": {"H": 96}}, {"branches": 6, "range_cm-1": [3364, 3428], "kinetic_energy_percent": {"H": 92}}], "zero_point_energy_meV_per_atom": 165.0, "vibrational_free_energy_meV_per_atom": {"50 K": 165, "100 K": 163, "200 K": 156, "298 K": 144, "600 K": 83, "1000 K": -41}, "vibrational_entropy_J_per_K_mol_atoms": {"50 K": 1.3, "100 K": 4.1, "200 K": 9.4, "298 K": 13.9, "600 K": 24.7, "1000 K": 34.6}, "isochoric_heat_capacity_J_per_K_mol_atoms": {"50 K": 2.5, "100 K": 5.7, "200 K": 9.8, "298 K": 12.8, "600 K": 18.0, "1000 K": 20.9}, "isochoric_specific_heat_at_298_K_J_per_g_K": 0.94, "mean_on_site_force_constant_N_per_m": {"Fe": 178, "H": 251, "C": 784, "O": 460}, "rms_displacement_along_one_axis_at_298_K_Å": {"Fe": 0.104, "H": 0.183, "C": 0.136, "O": 0.154}, "rms_displacement_along_one_axis_at_0_K_Å": {"Fe": 0.046, "H": 0.138, "C": 0.062, "O": 0.073}, "rms_displacement_by_axis_at_298_K_Å": {"Fe": {"c": 0.104, "perpendicular to c": 0.105}, "H": {"c": 0.174, "perpendicular to c": 0.187}, "C": {"c": 0.131, "perpendicular to c": 0.139}, "O": {"c": 0.147, "perpendicular to c": 0.157}}}, "ground_state": {"method": "r²SCAN+U+rVV10", "program": "dft", "energy_above_hull_meV_per_atom": 213, "magnetic_order": "ferrimagnetic", "kind_of_order_is_decided_in_this_method": false}, "notes_on_the_results": {"notes": ["The zone's boundary is listed only where a wave doubles the cell. The softest mode there has 50% of its kinetic energy on O, 29% on Fe and 19% on C.", "The remaining notes are on the crystal's structure and ground state.", "The magnetic order is undecided, since the lowest states are too close to rank with confidence.", "The gap depends on the order: in r²SCAN+U+rVV10 and on the same k-points, another state, with opposed spins and no net moment, has a gap that is 0.18 eV wider."]}, "run_times": {"this_property": ["r²SCAN+U+rVV10 single point, 633 runs (spin-polarised): from 50 s (45 atoms, 4×4×4 k-mesh) to 21 min (90 atoms, 32 k-points) on 16 vCPUs, summing to 49 h.", "PBEsol+U single point, 5 runs (45 atoms, spin-polarised): from 14 s (3×3×3 k-mesh) to 55 s (90 k-points) on 16 vCPUs, summing to 2.2 min.", "PBEsol+U search for the lowest filling of the orbitals, 2 runs (45 atoms, 4 k-points, spin-polarised, light settings): 2.1 to 4.3 min each on 4 vCPUs (Intel Xeon).", "PBEsol+U relaxation, 2 runs (45 atoms, spin-polarised): 25 s (16 k-points, 6 steps) and 36 s (3×3×3 k-mesh, 7 steps) on 16 vCPUs (AMD EPYC).", "PBEsol+U single point with band energies, 2 runs (45 atoms, 90 k-points, spin-polarised): 33 s (bands at 36 k-points) and 65 s (bands at 81 k-points) on 16 vCPUs (AMD EPYC).", "PBEsol+U DFPT permittivity and Born charges with their ground state (45 atoms, 36 k-points, further k-points of its own for the field's response, spin-polarised): 5.7 min on 16 vCPUs (AMD EPYC).", "phonopy, phonon spectrum and thermal properties from given force constants (45 atoms): 32 s on 4 vCPUs (AMD EPYC).", "phonopy, phonon density of states from given force constants (45 atoms): 11 s on 4 vCPUs (AMD EPYC).", "phonopy, phonon dispersion from given force constants (45 atoms): 4 s on 4 vCPUs (AMD EPYC).", "Together these used 779 vCPU-hours."]}}